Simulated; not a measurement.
{"formula": "Mg14CuAl", "space_group": "P-6m2", "property": "electric field gradients and quadrupole couplings", "method": {"name": "r²SCAN", "program": "dft", "known_error": "In our tests on 74 crystals, 83 quadrupole couplings of various elements lay typically 10% from the measured ones, and within 25% four times in five, though small ones can be far off."}, "caution": "Some of these results are doubtful; see the notes after them.", "structure": {"cell": {"a": 6.229, "c": 10}, "sites": [["Mg", "2g", 0, 0, 0.2517], ["Mg", "3j", 0.8348, 0.1652, 0], ["Mg", "3k", 0.8328, 0.1672, 0.5], ["Mg", "6n", 0.4957, 0.5043, 0.2447], ["Cu", "1c", "1/3", "2/3", 0], ["Al", "1d", "1/3", "2/3", 0.5]], "relaxed_in": "r²SCAN", "starting_structure": "a calculated one from the Alexandria database"}, "values": {"sites": null}, "ground_state": {"method": "r²SCAN", "program": "dft", "energy_above_hull_meV_per_atom": 68, "magnetic_order": "none"}, "notes_on_the_results": {"notes": ["The gradients are for atoms at rest. Vzz is the tensor's principal value of largest size, in 10²¹ V/m², and η its asymmetry. C_Q is the size of eQVzz/h, for ⁶³Cu, which has spin 3/2 and Q = −220 mb (Stone, IAEA, INDC(NDS)-0833, 2021). A site's number counts its element's sites in the structure's order. None is given as a value, since a gradient at Cu didn't settle.", "The gradient at Cu didn't settle, since its Vzz of about −0.04 changes by 0.10 on a coarser mesh of k-points.", "Vzz at other sites: Mg1 +0.03, Mg2 −0.16, Mg3 +0.18 (with η = 0.97, so of unsure sign), Mg4 +0.14, Al −0.17. Vzz at Mg3 and Al is unsure, since it changes much with the k-points.", "At another element's site that isn't called unsure, a coarser mesh of k-points may change the gradient by up to a quarter, or by 0.04 × 10²¹ V/m² where it is small."]}, "run_times": {"this_property": ["r²SCAN single point with electric field gradients (16 atoms, 700 k-points): 16 s on 16 vCPUs (Intel Xeon).", "r²SCAN single point with electric field gradients (16 atoms, 320 k-points): 33 s on 4 vCPUs (Intel Xeon).", "Together these used 6.5 vCPU-minutes."]}}